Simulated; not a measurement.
{"formula": "Na4SrBr6", "space_group": "Cmcm", "property": "Bader charges", "method": {"name": "r²SCAN+rVV10, with Bader's analysis of the density", "program": "our DFT code", "known_error": "In our tests on over 100 crystals, our DFT code's and VASP's mean charges of an element differed by 0.01 e in the median, and by about 0.3 e at most, in perchlorates, where our DFT code's match a calculation with all the electrons."}, "notes": ["Sites are numbered by element in the order of the structure's list, and are given only where an element's atoms differ by 0.05 e or more.", "A Bader charge is not an oxidation state: in a salt it's usually smaller, and in an alloy it also counts how the atoms share the space.", "Our own script averages the atoms' charges, and gives any maximum of the density on a bond between two like atoms of a non-metal or metalloid to those atoms.", "The remaining notes are on the crystal's structure and ground state.", "The gap of a halide in r²SCAN+rVV10 is typically 25 to 35% too narrow, by our tests."], "structure": {"cell": {"a": 4.187, "b": 13.692, "c": 21.001}, "sites": [["Na", "8f", 0, 0.0926, 0.1254], ["Na", "8f", 0, 0.3596, 0.0388], ["Sr", "4c", 0, 0.8404, 0.25], ["Br", "4a", 0, 0, 0], ["Br", "4c", 0, 0.1799, 0.25], ["Br", "8f", 0, 0.2699, 0.5889], ["Br", "8f", 0, 0.4485, 0.1637]], "relaxed_in": "r²SCAN+rVV10", "starting_structure": "a calculated one from the Alexandria database"}, "values": {"mean_charges_e": {"Na": 0.87, "Sr": 1.61, "Br": -0.85}, "charges_of_unlike_sites_e": {"Br1": -0.87, "Br2": -0.82, "Br3": -0.87, "Br4": -0.83}, "mean_basin_volumes_Å3": {"Na": 9.4, "Sr": 19.7, "Br": 40.6}}, "ground_state": {"method": "r²SCAN+rVV10", "program": "our DFT code", "energy_above_hull_meV_per_atom": 10, "magnetic_order": "none"}, "run_times": {"this_property": ["Our DFT code, r²SCAN+rVV10 single point with Bader charges (22 atoms, 96 k-points): 23 s on 16 vCPUs (Intel Xeon)."]}}